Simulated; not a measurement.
{"formula": "Zr2Pd2GaBi", "space_group": "I-42d", "property": "surface energy and band edges", "of": {"face": "(1 0 1)", "terminations": ["Pd, with ZrBi at 0.73 Å, Pd at 1.49 Å and ZrGa at 2.14 Å beneath it as cut", "ZrBi, with Pd at 0.76 Å and ZrGa at 1.41 Å beneath it as cut"]}, "method": {"name": "r²SCAN on a slab, with HSE06 for the band edges that are marked so", "program": "dft", "known_error": "In our tests on ten faces, ionisation energies were on average 0.4 eV off in HSE06 and 0.8 in r²SCAN, and up to 1.1 and 1.7 too low (MgO), and seven faces' affinities 0.3 and 0.4 eV off on average, and up to 0.9 and 1.2; the surface energy is untested."}, "notes": ["The cut breaks 9.0 Zr–Bi (3.17 to 3.23 Å), 9.0 Zr–Pd (2.64 to 2.83 Å), 6.7 Pd–Bi (2.79 Å), 4.5 Zr–Ga (3.17 Å) and 2.2 Pd–Ga (2.69 Å) bonds per nm², for the two new faces together.", "The slab's two sides differ, so its energy and stress are their means, and any pair of numbers is in the order of the terminations.", "The slab is bare and stoichiometric. A learned potential (PET-OMat) chose its cut and starting positions, from which r²SCAN relaxed it, with its middle held. A reconstruction may have been missed.", "The remaining notes are on the crystal's structure and ground state.", "Without spin–orbit coupling, the gap in r²SCAN of a compound of Pb, Bi or Po can be far wider than the real one, as it is in PbTe and Bi₂Te₃."], "structure": {"cell": {"a": 6.333, "c": 12.608}, "sites": [["Zr", "8c", 0, 0, 0.2434], ["Pd", "8d", 0.2371, 0.25, 0.125], ["Ga", "4a", 0, 0, 0], ["Bi", "4b", 0, 0, 0.5]], "relaxed_in": "r²SCAN", "starting_structure": "a calculated one from the Open Quantum Materials Database", "slab": {"atoms": 36, "thickness_A": 17.0, "surface_cell": {"a": 6.33, "b": 7.73, "gamma": 114.2}}}, "values": {"mean_surface_energy_J_per_m2": 1.48, "ionisation_energy_eV": [4.19, 4.18], "electron_affinity_eV": [3.62, 3.62], "ionisation_energy_hse06_eV": [4.21, 4.23], "electron_affinity_hse06_eV": [3.56, 3.58], "mean_tensile_surface_stress_averaged_over_directions_N_per_m": 1.9, "outer_atoms_move_out_from_slab_middle_A": [{"Pd": -0.24}, {"Zr": -0.35, "Bi": 0.17}]}, "ground_state": {"method": "r²SCAN", "program": "dft", "energy_above_hull_meV_per_atom": 0, "magnetic_order": "none"}, "notes_on_the_results": {"notes": ["The values leave out spin–orbit coupling, which takes the crystal's gap from 0.56 to 0.53 eV, and can move both band edges.", "Another cut of this face gives 1.49 J/m²."]}, "run_times": {"this_property": ["The learned potential PET-OMat, first guess at the structure, which DFT may not use (12 atoms): 9 s on 4 vCPUs (AMD EPYC).", "The learned potential PET-OMat, screening and relaxations of candidate slabs, 4 runs (at most 128 atoms): from 34 s (1 face) to 5.3 min (13 faces) on 16 vCPUs, summing to 7.6 min.", "r²SCAN single point, 18 runs: from 13 s (24 atoms, 25 k-points, cell with vacuum) to 3.7 min (36 atoms, 81 k-points, cell with vacuum) on 16 vCPUs, summing to 20 min.", "r²SCAN single point, 7 runs: from 31 s (12 atoms, 128 k-points) to 2.7 min (24 atoms, 60 k-points) on 4 vCPUs (Intel Xeon), summing to 8.2 min.", "r²SCAN relaxation in a fixed cell, 11 runs (cell with vacuum): from 19 s (24 atoms, 16 k-points, 5 steps) to 4.5 min (36 atoms, 36 k-points, 5 steps) on 16 vCPUs, summing to 11 min.", "r²SCAN single point with band energies, 4 runs (cell with vacuum): from 50 s (36 atoms, 20 k-points, bands at 20 k-points) to 3.9 min (60 atoms, 16 k-points, bands at 20 k-points) on 16 vCPUs, summing to 9.1 min.", "r²SCAN single point with band energies (12 atoms, 75 k-points, bands at 1 k-point): 23 s on 4 vCPUs (Intel Xeon).", "HSE06 single point with band energies (12 atoms, 75 k-points, bands at 1 k-point): 33 s on 16 vCPUs (Intel Xeon).", "HSE06 single point, 5 runs (cell with vacuum): from 95 s to 5.2 min (both of those: 24 atoms, 9 k-points) on 16 vCPUs, summing to 16 min.", "Together these used 18 vCPU-hours.", "These runs were for 5 cuts of its faces together."]}}